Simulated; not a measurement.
{"formula": "IrMoSe4", "space_group": "P1", "property": "Bader charges", "method": {"name": "r²SCAN+rVV10, with Bader's analysis of the density", "program": "our DFT code", "known_error": "In our tests on over 100 crystals, our DFT code's and VASP's mean charges of an element differed by 0.01 e in the median, and by about 0.3 e at most, in perchlorates, where our DFT code's match a calculation with all the electrons."}, "notes": ["Sites are numbered by element in the order of the structure's list, and are given only where an element's atoms differ by 0.05 e or more.", "A Bader charge is not an oxidation state: in a salt it's usually smaller, and in an alloy it also counts how the atoms share the space.", "Our own script averages the atoms' charges, and gives any maximum of the density on a bond between two like atoms of a non-metal or metalloid to those atoms.", "The values leave out spin–orbit coupling.", "The remaining notes are on the crystal's structure and ground state.", "With spin–orbit coupling a gap in r²SCAN+rVV10 is usually too narrow, so it needn't be nearer the real one than the gap without."], "caution": "The crystal's structure or ground state is in some doubt; see the notes after the results.", "structure": {"cell": {"a": 5.898, "b": 6.656, "c": 6.965, "alpha": 74.71, "beta": 90, "gamma": 78.08}, "sites": [["Ir", "1a", 0, 0, 0], ["Ir", "1a", 0.0066, 0.9963, 0.5011], ["Mo", "1a", 0.4076, 0.9903, 0.7809], ["Mo", "1a", 0.4076, 0.9905, 0.2242], ["Se", "1a", 0.0617, 0.2664, 0.1824], ["Se", "1a", 0.0633, 0.2671, 0.6833], ["Se", "1a", 0.3468, 0.7027, 0.0755], ["Se", "1a", 0.3778, 0.7341, 0.567], ["Se", "1a", 0.5797, 0.1956, 0.4508], ["Se", "1a", 0.5926, 0.2189, 0.9447], ["Se", "1a", 0.8522, 0.7904, 0.3016], ["Se", "1a", 0.8526, 0.79, 0.8043]], "relaxed_in": "r²SCAN+rVV10", "starting_structure": "a calculated one from the Alexandria database"}, "values": {"mean_charges_e": {"Ir": 0.16, "Mo": 1.2, "Se": -0.34}, "charges_of_unlike_sites_e": {"Se1": -0.28, "Se2": -0.28, "Se3": -0.39, "Se4": -0.39, "Se5": -0.45, "Se6": -0.4, "Se7": -0.27, "Se8": -0.27}, "mean_basin_volumes_Å3": {"Ir": 16.2, "Mo": 13.3, "Se": 24.8}}, "ground_state": {"method": "r²SCAN+rVV10", "program": "our DFT code", "energy_above_hull_meV_per_atom": 78, "magnetic_order": "none"}, "notes_on_the_results": {"notes": ["The remaining notes are on the crystal's structure and ground state.", "The crystal's relaxation began in space group Cm with 6 atoms in the primitive cell, and didn't keep that symmetry.", "At its size, the gap in r²SCAN+rVV10 is typically 20 to 40% too narrow, by our tests, and can be under half the real one."]}, "run_times": {"this_property": ["Our DFT code, r²SCAN+rVV10 single point with Bader charges (12 atoms, 160 k-points): 2.6 min on 4 vCPUs (Intel Xeon)."]}}